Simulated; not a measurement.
{"material": "amorphous SiO₂/largely crystalline HfO₂ with an oxide layer of 75% Tc and 25% B", "family": "dipole layers between amorphous silica and largely crystalline hafnia", "design": {"dopant": "B", "codopant": "Tc", "share": 75}, "added_cations_1e14_per_cm2": {"B": 1.81, "Tc": 5.44}, "method": "Learned potentials made this structure. NEP89 quenched the two films, and PET-MAD relaxed them, and then, with every mass set to 25 u, melted the middle of the stack at 5000 K, held it at 3200 K for 4.5 ps, cooled it to 1400 K in 9 ps and then to 100 K, and relaxed it. r²SCAN at 500 eV (PAW, Γ point, dipole correction) then relaxed it for up to 12 steps, towards 0.12 eV/Å. Atoms tagged 0 stayed where the potentials put them, and those tagged 2 moved as one body. The undoped stacks' and crystalline oxides' values were calculated beforehand in the DFT code, with the same PAW files. A threshold shift is the vacuum step of a blank, which is the same stack with a layer of HfO₂, less this stack's. In trials with Tc alone, no chain of bonds joined the silica to the hafnia in 8 of 11 cells. The shift of such a cell is that of two separate faces with the oxide between them, and not of a bonded gate stack.", "check_against_measurements": "This method missed its check: for six elements, differences between mean shifts were 0.32 V off, where 0.25 was allowed and predicting no change gives 0.44. That supports a large change's direction, and not its size. The other quantities are unchecked. No measured shift was compared for B. No measured shift was compared for Tc.", "limits": "There is no silicon channel, gate metal or fixed charge, and the layer was put at the interface by hand. The potentials have no explicit long-range electrostatics. PET-MAD's energies favour large dipoles more than r²SCAN's do, so it probably exaggerates differences between layers. The slab's free faces can set its gap. The melt's height is fixed by an assumed volume for each oxide, which the added thickness mostly repeats.", "note": "This is one small glass. Its step scatters from glass to glass by 0.6 to 1.2 V, depending on the layer, so only the mean of many is a prediction. A state's shares are as the DFT code divides it among the atoms, and another division would give other shares.", "zero_of_the_shifts": "The blank only adds HfO₂ to HfO₂, which should shift nothing, yet its vacuum step lies 0.26 ± 0.05 V from that of the stack with no layer, for an unknown cause. So the zero of these shifts is unsure by about that much, and those from the blank were mostly more negative than the measured ones.", "r2SCAN": {"vacuum_step_hafnia_less_silica_eV": -0.168, "slab_gap_eV": 1.193, "highest_filled_state_shares": {"Si": 0.0, "O": 0.94, "Hf": 0.05, "Tc": 0.01, "B": 0.0}, "lowest_empty_state_shares": {"Si": 0.01, "O": 0.5, "Hf": 0.01, "Tc": 0.48, "B": 0.0}, "threshold_shift_V": -1.237, "largest_force_left_eV_per_angstrom": 0.164, "dopants": {"B": {"effective_coordination_number": 2.92, "oxygen_bond_angstrom": 1.369, "share_of_its_oxygens_on_Si": 0.5, "share_of_its_oxygens_on_Hf": 0.5}, "Tc": {"effective_coordination_number": 3.85, "oxygen_bond_angstrom": 1.712, "share_of_its_oxygens_on_Si": 0.12, "share_of_its_oxygens_on_Hf": 0.29}}, "Si_O_Si_bridges": 45, "oxygens_on_one_Si": 6, "O_O_bonds": 0}, "structure_from_the_learned_potentials": {"cell_angstrom": [10.5, 10.5, 31.0], "elements": "Si O Si O O Si Si O Si O O O O Si O Si O O O O Si O Si O O Si Si Si O O O O Si O O Si O O O Si O O O Si O Si O O O O O O O Si Si O O O O O O O Si Si Si O Si O O Si O O O Hf O O O Hf Hf O Hf O O O O O O O O O O Hf O O O Hf O O O Hf O O O O O Hf O O O Hf O Hf O Hf Hf O Hf O O O O O Hf Hf O Hf Hf O O O Hf O Hf Hf O O Hf O O O Hf O Hf Hf O O O O O O O O Tc O O O O O O Tc O Tc B Tc Tc O O O Tc O O O B O O O", "tags": "00001100011011111111101000011110101011010100110101001100111000000000110012211121221212212221111111212211222122122122121112221111221221122122211111111111111111111111111111111111", "positions_angstrom": [[4.75, 7.036, 8.356], [2.42, 5.132, 5.61], [0.911, 1.338, 5.875], [9.968, 1.146, 5.106], [8.847, 0.454, 11.932], [7.288, 5.601, 8.998], [4.015, 5.354, 5.988], [6.361, 6.863, 8.566], [9.177, 10.267, 5.539], [10.009, 8.068, 9.243], [6.219, 10.436, 11.345], [8.077, 5.046, 7.709], [2.677, 3.415, 12.525], [4.718, 0.168, 10.826], [6.318, 4.429, 9.54], [0.729, 8.448, 12.095], [2.074, 4.048, 10.261], [5.938, 9.18, 15.462], [4.674, 0.537, 9.235], [2.104, 8.727, 9.227], [1.261, 4.649, 9.012], [4.184, 5.686, 7.597], [3.044, 8.185, 10.44], [8.884, 2.545, 7.821], [4.571, 6.675, 5.2], [6.017, 2.934, 5.963], [1.333, 4.062, 6.204], [7.665, 9.845, 11.709], [2.048, 7.638, 11.608], [8.223, 3.391, 11.017], [3.915, 9.321, 11.107], [9.097, 10.41, 7.179], [1.316, 3.507, 11.594], [2.568, 8.235, 5.219], [3.876, 1.239, 11.702], [8.727, 3.839, 6.848], [0.749, 9.98, 11.573], [8.14, 8.889, 10.458], [7.56, 3.459, 5.758], [9.325, 4.549, 10.686], [10.188, 4.301, 6.21], [6.825, 1.756, 9.567], [1.618, 2.688, 5.369], [0.97, 7.788, 8.572], [1.394, 6.247, 8.81], [10.258, 0.724, 11.171], [4.386, 8.223, 7.296], [0.599, 2.052, 11.54], [6.209, 0.022, 7.215], [9.88, 0.751, 9.601], [0.701, 8.116, 7.037], [10.209, 9.089, 5.019], [10.21, 4.274, 9.333], [4.177, 2.676, 12.343], [6.171, 10.5, 5.585], [0.667, 1.459, 7.475], [8.397, 5.848, 10.22], [5.498, 3.172, 11.548], [4.061, 7.108, 9.81], [5.818, 1.536, 5.124], [7.659, 10.104, 5.009], [1.819, 3.884, 7.725], [4.148, 8.184, 5.673], [5.887, 1.155, 8.324], [1.2, 8.951, 5.733], [4.926, 4.071, 5.57], [9.696, 1.158, 8.065], [5.078, 9.391, 5.084], [0.022, 4.539, 11.839], [6.707, 3.141, 10.438], [1.77, 10.483, 5.745], [5.759, 2.565, 7.534], [7.774, 8.131, 18.053], [4.386, 2.474, 25.567], [0.386, 9.478, 23.978], [9.513, 2.894, 18.758], [1.824, 2.114, 15.047], [0.2, 5.94, 21.867], [7.052, 7.724, 24.464], [6.858, 6.007, 20.279], [4.388, 5.973, 25.566], [3.243, 0.725, 25.988], [7.12, 4.251, 18.09], [5.685, 7.723, 25.936], [9.492, 4.24, 21.376], [0.388, 5.976, 23.978], [5.636, 9.477, 23.98], [7.994, 0.393, 18.161], [0.433, 4.224, 25.933], [8.162, 2.474, 24.175], [8.164, 5.974, 24.173], [5.699, 2.425, 21.822], [6.6, 2.751, 20.071], [6.191, 9.562, 19.554], [6.727, 0.757, 22.36], [5.717, 6.172, 21.827], [4.133, 3.925, 18.941], [1.654, 0.801, 22.388], [8.492, 4.224, 25.986], [2.703, 4.2, 20.235], [5.633, 2.475, 23.98], [3.244, 7.725, 25.988], [6.544, 4.224, 22.289], [1.695, 7.599, 22.392], [0.383, 2.473, 23.976], [9.637, 2.473, 25.563], [3.241, 4.225, 25.991], [1.399, 2.526, 20.346], [5.683, 4.223, 25.936], [9.64, 9.473, 25.566], [9.697, 0.815, 21.697], [9.637, 5.973, 25.563], [0.436, 0.725, 25.935], [5.644, 2.94, 18.11], [1.801, 4.224, 24.462], [2.914, 9.475, 24.176], [1.595, 9.43, 18.484], [5.636, 5.974, 23.979], [6.505, 2.368, 16.272], [9.752, 7.648, 21.706], [4.665, 8.057, 21.456], [8.494, 0.726, 25.991], [4.388, 9.475, 25.565], [7.051, 0.724, 24.465], [6.964, 7.699, 22.426], [2.87, 7.47, 20.753], [7.841, 4.407, 19.883], [9.877, 7.747, 11.595], [2.911, 2.475, 24.178], [2.915, 5.973, 24.176], [6.246, 9.395, 21.65], [5.684, 0.726, 25.938], [1.8, 0.724, 24.461], [2.7, 0.977, 20.685], [1.653, 9.468, 20.607], [8.163, 9.475, 24.182], [1.802, 7.724, 24.462], [5.242, 0.995, 18.467], [8.494, 7.722, 25.99], [0.435, 7.726, 25.934], [7.05, 4.224, 24.462], [3.787, 2.675, 21.326], [0.005, 9.484, 21.875], [0.12, 2.548, 21.892], [4.522, 2.68, 13.945], [8.678, 9.549, 15.594], [3.953, 2.824, 16.615], [9.062, 2.068, 15.024], [9.491, 5.569, 18.825], [8.227, 9.419, 20.769], [3.135, 7.626, 14.964], [7.269, 3.827, 13.936], [10.271, 4.24, 18.002], [3.885, 5.658, 21.126], [6.839, 1.08, 13.772], [0.684, 8.397, 13.728], [2.451, 0.606, 18.735], [10.097, 9.313, 18.88], [9.992, 4.251, 16.353], [7.426, 8.697, 14.848], [1.501, 4.223, 22.355], [8.296, 9.446, 18.949], [9.302, 8.171, 10.398], [3.163, 3.117, 15.137], [7.423, 2.355, 14.752], [2.688, 4.725, 15.114], [1.478, 5.948, 20.317], [2.827, 7.985, 18.815], [1.541, 7.985, 15.279], [4.691, 0.312, 20.724], [7.517, 8.894, 13.014], [0.817, 6.696, 16.05], [5.364, 0.144, 19.455], [1.481, 4.23, 18.298], [1.465, 9.348, 16.369], [7.646, 7.065, 15.156]]}, "structure_after_r2SCAN": {"cell_angstrom": [10.5, 10.5, 31.0], "elements": "Si O Si O O Si Si O Si O O O O Si O Si O O O O Si O Si O O Si Si Si O O O O Si O O Si O O O Si O O O Si O Si O O O O O O O Si Si O O O O O O O Si Si Si O Si O O Si O O O Hf O O O Hf Hf O Hf O O O O O O O O O O Hf O O O Hf O O O Hf O O O O O Hf O O O Hf O Hf O Hf Hf O Hf O O O O O Hf Hf O Hf Hf O O O Hf O Hf Hf O O Hf O O O Hf O Hf Hf O O O O O O O O Tc O O O O O O Tc O Tc B Tc Tc O O O Tc O O O B O O O", "tags": "00001100011011111111101000011110101011010100110101001100111000000000110012211121221212212221111111212211222122122122121112221111221221122122211111111111111111111111111111111111", "positions_angstrom": [[4.75, 7.036, 8.356], [2.42, 5.132, 5.61], [0.911, 1.338, 5.875], [9.968, 1.146, 5.106], [8.888, 0.486, 11.969], [7.301, 5.609, 9.007], [4.015, 5.354, 5.988], [6.361, 6.863, 8.566], [9.177, 10.267, 5.539], [10.036, 8.049, 9.298], [6.273, 10.49, 11.446], [8.077, 5.046, 7.709], [2.72, 3.424, 12.519], [4.778, 0.18, 10.876], [6.331, 4.438, 9.548], [0.798, 8.531, 12.146], [2.102, 4.075, 10.255], [6.418, 9.013, 15.849], [4.71, 0.541, 9.276], [2.114, 8.732, 9.217], [1.273, 4.659, 9.01], [4.184, 5.686, 7.597], [3.064, 8.21, 10.436], [8.884, 2.545, 7.821], [4.571, 6.675, 5.2], [6.017, 2.934, 5.963], [1.333, 4.062, 6.204], [7.716, 9.852, 11.786], [2.084, 7.689, 11.622], [8.253, 3.396, 10.984], [3.984, 9.316, 11.094], [9.097, 10.41, 7.179], [1.359, 3.536, 11.598], [2.568, 8.235, 5.219], [3.925, 1.232, 11.764], [8.727, 3.839, 6.848], [0.794, 10.032, 11.541], [8.185, 8.906, 10.518], [7.56, 3.459, 5.758], [9.35, 4.558, 10.685], [10.188, 4.301, 6.21], [6.841, 1.764, 9.555], [1.618, 2.688, 5.369], [0.97, 7.788, 8.572], [1.409, 6.25, 8.78], [10.279, 0.763, 11.172], [4.386, 8.223, 7.296], [0.624, 2.091, 11.528], [6.209, 0.022, 7.215], [9.877, 0.771, 9.605], [0.701, 8.116, 7.037], [10.209, 9.089, 5.019], [10.226, 4.282, 9.326], [4.206, 2.689, 12.382], [6.171, 10.5, 5.585], [0.667, 1.459, 7.475], [8.417, 5.858, 10.221], [5.53, 3.171, 11.562], [4.055, 7.111, 9.801], [5.818, 1.536, 5.124], [7.659, 10.104, 5.009], [1.819, 3.884, 7.725], [4.148, 8.184, 5.673], [5.887, 1.155, 8.324], [1.2, 8.951, 5.733], [4.926, 4.071, 5.57], [9.696, 1.158, 8.065], [5.078, 9.391, 5.084], [0.058, 4.565, 11.823], [6.727, 3.143, 10.438], [1.77, 10.483, 5.745], [5.759, 2.565, 7.534], [8.39, 8.291, 18.285], [5.109, 2.768, 25.804], [1.109, 9.772, 24.215], [10.232, 3.062, 19.124], [2.361, 2.08, 15.638], [0.917, 6.243, 22.108], [7.775, 8.018, 24.701], [7.55, 6.296, 20.524], [5.112, 6.267, 25.802], [3.966, 1.019, 26.225], [7.862, 4.497, 18.363], [6.408, 8.017, 26.173], [10.21, 4.532, 21.644], [1.111, 6.27, 24.215], [6.359, 9.771, 24.217], [8.633, 0.542, 18.213], [1.156, 4.518, 26.17], [8.885, 2.768, 24.412], [8.887, 6.269, 24.41], [6.381, 2.705, 22.068], [7.259, 3.034, 20.311], [6.859, 9.822, 19.726], [7.413, 1.036, 22.582], [6.412, 6.477, 22.07], [4.807, 4.204, 19.137], [2.41, 1.031, 22.599], [9.215, 4.519, 26.223], [3.407, 4.488, 20.475], [6.356, 2.77, 24.216], [3.967, 8.02, 26.224], [7.267, 4.509, 22.506], [2.42, 7.947, 22.605], [1.106, 2.768, 24.212], [10.361, 2.768, 25.8], [3.965, 4.519, 26.228], [2.108, 2.802, 20.578], [6.407, 4.518, 26.172], [10.363, 9.768, 25.803], [10.435, 1.083, 21.976], [10.36, 6.268, 25.8], [1.159, 1.02, 26.172], [6.348, 3.244, 18.357], [2.524, 4.519, 24.699], [3.637, 9.77, 24.413], [2.288, 9.685, 18.635], [6.359, 6.268, 24.216], [7.18, 2.677, 16.458], [10.469, 7.957, 21.958], [5.37, 8.354, 21.66], [9.217, 1.021, 26.227], [5.111, 9.769, 25.802], [7.774, 1.019, 24.702], [7.666, 8.004, 22.651], [3.579, 7.766, 20.94], [8.516, 4.681, 20.19], [9.942, 7.809, 11.676], [3.634, 2.77, 24.414], [3.638, 6.268, 24.413], [6.966, 9.683, 21.838], [6.407, 1.02, 26.174], [2.524, 1.018, 24.698], [3.39, 1.245, 20.851], [2.307, 9.754, 20.737], [8.886, 9.769, 24.419], [2.526, 8.019, 24.699], [5.941, 1.294, 18.667], [9.217, 8.016, 26.227], [1.158, 8.02, 26.171], [7.773, 4.519, 24.699], [4.481, 2.948, 21.543], [0.78, 9.766, 22.143], [0.84, 2.833, 22.13], [4.645, 2.685, 13.965], [9.194, 9.284, 15.575], [4.672, 3.092, 16.76], [9.688, 1.776, 15.455], [10.181, 5.754, 19.068], [8.929, 9.715, 20.886], [3.258, 7.599, 14.854], [8.023, 3.276, 13.851], [10.92, 4.387, 18.268], [4.592, 5.958, 21.333], [7.358, 0.651, 14.476], [0.87, 8.608, 13.785], [3.135, 0.864, 18.891], [10.762, 9.496, 18.91], [10.631, 4.297, 16.618], [7.768, 8.64, 14.925], [2.221, 4.515, 22.583], [8.967, 9.643, 19.078], [9.353, 8.196, 10.469], [3.617, 3.168, 15.434], [8.081, 2.101, 15.062], [3.006, 4.721, 15.288], [2.181, 6.238, 20.548], [3.526, 8.266, 18.996], [1.757, 8.142, 15.317], [5.385, 0.595, 20.913], [7.574, 8.899, 13.08], [0.976, 6.892, 16.081], [6.055, 0.42, 19.645], [2.132, 4.46, 18.523], [1.983, 9.434, 16.455], [7.942, 6.975, 14.986]]}, "run_times": ["melt and quench of 2 cells with the learned potential PET-MAD, 64 runs (176 atoms): 3,810 to 7,221 s each on 4 vCPUs (AMD EPYC).", "r²SCAN relaxation, 127 runs (176 atoms): 197 to 989 s each on 16 vCPUs (AMD EPYC, Intel Xeon).", "HSE06 single point, 3 runs (176 atoms): 1,290 to 1,454 s each on 16 vCPUs (AMD EPYC, Intel Xeon)."]}